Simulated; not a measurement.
{"formula": "La2Si2O7", "space_group": "P2_1/c", "property": "relaxed structure and formation energy", "method": {"name": "r²SCAN", "program": "dft", "known_error": "On oxides and halides in our tests, it missed measured formation enthalpies by 0.07 eV per atom and volumes by 1% on average. Its competing phases and elements may have used any of our builds. Put on one zero, their energies agreed within 0.13 meV per atom in nine of ten, but about one magnetic run in fifty ended in another state."}, "notes": ["A learned potential took the relaxation's first steps, and DFT finished it. No distortion of lower symmetry was looked for, except any that an order of spins or orbitals brings, so the crystal may be unstable against one.", "The hull is built from a list of measured and predicted phases of these elements, in the same method. Most of those were relaxed by a learned potential and then loosely by DFT, which in a few left the potential's cell as it was.", "A label such as O1 counts that element's sites, in the structure's order.", "A crystal with this formula and space group has been made, but this one began from another, predicted structure, and needn't have the same arrangement of atoms.", "The formation energy is relative to double hcp La, diamond Si and O₂ molecules.", "The gap in r²SCAN is typically 20 to 30% too narrow, by our tests."], "values": {"formation_energy_eV_per_atom": -3.433, "energy_above_hull_meV_per_atom": 57, "cohesive_energy_eV_per_atom": 6.8, "band_gap_eV": 5.15, "gap_is_direct": false, "least_direct_gap_eV": 5.24, "density_g_per_cm3": 4.64, "volume_Å3_per_atom": 14.52, "magnetic_order": "none", "dimensions_of_bonding": 3, "is_polar": false, "nearest_neighbours_Å": {"Si–O": 1.62, "La–O": 2.38}, "neighbours": {"La": "6 O at 2.38 to 2.52 Å", "Si": "4 O at 1.62 to 1.65 Å [SiO₄ tetrahedron]", "O1": "2 Si at 1.65 Å (180° apart)", "O2": "1 Si at 1.63 Å and 2 La at 2.38 and 2.41 Å", "O3": "1 Si at 1.64 Å and 2 La at 2.42 and 2.48 Å", "O4": "1 Si at 1.62 Å and 2 La at 2.39 and 2.52 Å"}, "shortest_distances_of_other_pairs_Å": {"Si–Si": 3.31, "La–Si": 3.49, "La–La": 3.77}, "lowest_mixture_of_other_formulas": [{"formula": "La2SiO5", "space_group": "P2_1/c", "share_of_atoms": 0.727, "formation_energy_eV_per_atom": -3.604, "structure_is_from": "the Materials Project"}, {"formula": "SiO2", "space_group": "P3_221", "share_of_atoms": 0.273, "formation_energy_eV_per_atom": -3.021, "structure_is_from": "the Materials Project"}], "energy_above_that_mixture_meV_per_atom": 11}, "measured": ["Measured on La2Si2O7 (type G (pseudo-orthorhombic, P21/n), P21/c): density 4.71 g/cm³ (powder, X-ray density).", "Measured on La2Si2O7 (type G (pseudo-orthorhombic, P21/n), P21/c): density 4.61 g/cm³ (powder, 293 K, pycnometer).", "Measured on La2Si2O7 (P-1): volume 13.17 Å³/atom (diffraction)."], "structure": {"cell": {"a": 4.713, "b": 11.574, "c": 5.885, "beta": 95.57}, "sites": [["La", "4e", 0.3769, 0.1478, 0.5942], ["Si", "4e", 0.1382, 0.6086, 0.3656], ["O", "2a", 0, 0, 0], ["O", "4e", 0.1194, 0.1938, 0.2323], ["O", "4e", 0.2839, 0.5556, 0.1463], ["O", "4e", 0.3681, 0.6773, 0.5384]], "relaxed_in": "r²SCAN", "before_relaxation": {"source": "a calculated one from the Open Quantum Materials Database", "space_group": "P2_1/c", "cell": {"a": 4.7, "b": 11.542, "c": 5.792, "beta": 95.28}, "sites": [["La", "4e", 0.3728, 0.1457, 0.5989], ["Si", "4e", 0.1374, 0.6103, 0.3626], ["O", "2a", 0, 0, 0], ["O", "4e", 0.1232, 0.1955, 0.235], ["O", "4e", 0.2795, 0.5568, 0.1358], ["O", "4e", 0.3704, 0.6785, 0.5375]]}}, "notes_on_the_results": {"notes": ["Through its 6 O, La shares edges with 3 La, and corners with 6 Si. Through its 4 O, Si shares corners with 6 La and 1 Si (Si–O–Si 180°).", "The crystal lies 57 meV per atom above another structure of this formula, in space group P4_1. That structure has a formation energy of −3.490 eV per atom and 13.3 Å³ per atom, and is listed with 88 atoms in its primitive cell. On its own mesh of k-points, that structure's gap is 5.4 eV in r²SCAN. The Materials Project or the COD lists a sample in that space group.", "The relaxed crystal is itself among the listed phases.", "No moments survive from a start with parallel spins.", "The band gap is indirect, from the zone-boundary point k = (0.5, 0, 0) to Γ. The least direct gap lies at Γ. Here k is in the reciprocal axes of the conventional cell."]}, "run_times": {"relaxation_and_ground_state": ["The learned potential PET-MAD, first guess at the structure, which DFT may not use (22 atoms): 13 s on 4 vCPUs (AMD EPYC).", "r²SCAN single point (22 atoms, 30 k-points, spin-polarised): 14 s on 4 vCPUs (AMD EPYC).", "r²SCAN single point (22 atoms, 120 k-points): 14 s on 16 vCPUs (AMD EPYC).", "r²SCAN relaxation (22 atoms, 30 k-points, 5 steps): 7 s on 16 vCPUs (AMD EPYC).", "r²SCAN single point with band energies (22 atoms, 30 k-points, bands at 98 k-points): 12 s on 16 vCPUs (AMD EPYC).", "r²SCAN single point with band energies (22 atoms, 30 k-points, bands at 20 k-points): 16 s on 4 vCPUs (AMD EPYC).", "Together these used 12 vCPU-minutes."]}}